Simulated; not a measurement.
{"formula": "HoMnO3", "space_group": "P6_3cm", "property": "the elastic constants, and the bulk, shear and Young's moduli", "method": {"name": "small strains, starting from the crystal as relaxed in AM05", "program": "VASP 6.6.1", "run_in": "AM05", "as_run": ["VASP strained the relaxed crystal, in AM05."], "in_general": "The cell is strained slightly along each independent direction, its atoms are relaxed, and the elastic constants are read from the stresses, in the ground state's own method and magnetic order. The moduli are Hill's means for a dense polycrystal at 0 K. They say how a perfect crystal gives at first, and nothing of when it yields or breaks. Our DFT code, VASP or ABINIT gives the forces and stresses, and our own scripts fit the constants to them. Outside our DFT code they also relax the atoms, and they correct VASP's stress for its cutoff.", "caveats": ["Our PAW files hold the 4f electrons of Ho in the core, as those of a trivalent ion, so its 4f moments and levels are left out unless a method treats that shell by name."]}, "notes": ["VASP strained the relaxed crystal, in AM05."], "values": {"bulk_modulus_in_GPa": 165, "shear_modulus_in_GPa": 76, "Young's_modulus_in_GPa": 197}, "structure": {"cell": {"a": 6.042, "c": 11.378}, "sites": [["Ho", "2a", 0, 0, 0], ["Ho", "4b", "1/3", "2/3", 0.0491], ["Mn", "6c", 0.3338, 0, 0.2781], ["O", "2a", 0, 0, 0.3008], ["O", "4b", "1/3", "2/3", 0.2584], ["O", "6c", 0.3042, 0, 0.115], ["O", "6c", 0.3614, 0, 0.441]], "relaxed_in": "AM05", "starting_structure": "a measured one from the Crystallography Open Database"}, "notes_on_the_results": {"notes": ["Elastic constants in GPa (atoms relaxed under strains of about 1%, x along a and y in the plane of a and b, averaged over magnetic domains): C₁₁ = 226, C₁₂ = 108, C₁₃ = 130, C₃₃ = 335, C₄₄ = 94.8.", "A polycrystal, by Hill's mean: bulk modulus 165 GPa, shear modulus 75.5 GPa, Young's modulus 197 GPa, Poisson's ratio 0.30."]}, "run_times": {"this_calculation": ["The learned potential PET-OMat, finite-difference Hessian to precondition DFT's relaxation, 9 runs (30 atoms): 18 to 29 s each on 4 vCPUs (AMD EPYC), summing to 3.5 min.", "VASP, AM05 relaxation in a fixed cell for the elastic constants, 9 runs (30 atoms, 144 k-points, spin-polarised): from 23 min (3 steps) to 2.1 h (8 steps) on 32 vCPUs, summing to 9.6 h.", "Together these used 308 vCPU-hours."]}}